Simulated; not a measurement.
{"formula": "C12H10Cl2N6S2Zn", "space_group": "C2/c", "property": "band gap", "method": {"name": "HSE06, without phonons or spin–orbit coupling, but for the values that name the coupling", "program": "dft", "known_error": ""}, "notes": ["HSE06's band edges were sought on its k-mesh, at points where the ground state's bands lie at or near their edges, and where its own levels pointed to a narrower gap. So a place that symmetry doesn't fix is usually taken from those bands, and is only rough.", "Coordinates of k are in the reciprocal axes of the conventional cell."], "structure": {"cell": {"a": 27.252, "b": 4.584, "c": 12.326, "beta": 102.48}, "sites": [["Zn", "4e", 0, 0.0673, 0.25], ["C", "8f", 0.097, 0.0275, 0.1968], ["C", "8f", 0.0979, 0.2046, 0.1077], ["C", "8f", 0.1373, 0.0484, 0.2903], ["C", "8f", 0.1377, 0.4053, 0.1096], ["C", "8f", 0.1779, 0.2494, 0.2908], ["C", "8f", 0.1776, 0.4318, 0.1984], ["N", "8f", 0.0563, 0.1638, 0.7013], ["N", "8f", 0.1426, 0.1099, 0.8833], ["N", "8f", 0.213, 0.2375, 0.386], ["H", "8f", 0.0414, 0.2561, 0.6259], ["H", "8f", 0.067, 0.3271, 0.758], ["H", "8f", 0.0679, 0.1921, 0.0342], ["H", "8f", 0.1355, 0.4592, 0.5367], ["H", "8f", 0.2079, 0.4148, 0.6982], ["S", "8f", 0.1947, 0.0067, 0.9633], ["Cl", "8f", 0.0348, 0.3418, 0.3966]], "relaxed_in": "r²SCAN+rVV10", "starting_structure": "a measured one from the Crystallography Open Database"}, "values": {"band_gap_eV": 2.83, "gap_type": "indirect", "valence_top_at": "zone-boundary point k = (0.5, 0.5, 0)", "conduction_bottom_at": "zone-boundary point k = (1, 0, 0)", "least_direct_gap_eV": 3.19, "least_direct_gap_at": "near k = (1, 0.39, 0)", "band_gap_with_spin_orbit_eV": 2.83}, "ground_state": {"method": "r²SCAN+rVV10", "program": "dft", "energy_above_hull_meV_per_atom": 234, "band_gap_eV": 2.14, "magnetic_order": "none"}, "notes_on_the_results": {"notes": ["Spin–orbit coupling doesn't change the gap in r²SCAN on this structure, and so is taken not to change HSE06's."]}, "run_times": {"this_property": ["HSE06 single point with band energies (66 atoms, 15 k-points, bands at 8 k-points): 65 s on 32 vCPUs (Intel Xeon).", "r²SCAN single point, 2 runs (66 atoms): 9 s (15 k-points) and 18 s (60 k-points) on 16 vCPUs.", "r²SCAN single point with band energies, 3 runs (66 atoms, 15 k-points): from 35 s (bands at 39 k-points) to 46 s (bands at 26 k-points) on 16 vCPUs (Intel Xeon), summing to 2.0 min.", "r²SCAN+SOC single point with band energies (66 atoms, 15 k-points, with a search for the band edges over many further k-points): 76 s on 16 vCPUs (Intel Xeon).", "Together these used 94 vCPU-minutes.", "Of these, the runs added for a study of the band edges with spin–orbit coupling (methods run: r²SCAN, r²SCAN+SOC) used 59 vCPU-minutes.", "A calculation may also rest on runs that weren't added for it."]}}